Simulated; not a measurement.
{"formula": "Sc2O2S", "space_group": "P6_3/mmc", "property": "point defect", "of": {"defect": "O vacancy"}, "method": {"name": "DD-RSH-CAM supercell at one k-point, with the atoms held where r²SCAN left them after a search in PBEsol, and corrected for its size", "program": "VASP 6.6.1, with our DFT code for the band gap and the permittivities, and pydefect 0.10.1 for the correction", "known_error": "Seven anion vacancies' levels were 0.2 eV from measured ones on average."}, "notes": ["Charges from +2 to 0 were calculated, in a supercell of 90 atoms whose images lie 10.6 Å apart. There, at one mean-value k-point, away from Γ, VASP relaxed five defect structures with PBEsol, and then, with r²SCAN, the best at each charge that the defect held. A relaxation stops, often at its first step in the second functional, once it is predicted to gain under 4 meV more in the first or 8 meV in the second, and that gain is counted. One that runs out of steps may have up to 50 meV left. The size correction (after Kumagai and Oba) uses a static permittivity of 15.2 to 19.6 by axis.", "In our tests on nine oxides of Zn, Cd or main-group metals, DD-RSH-CAM's gap was always wider than the measured one, by 0.7 eV on average. So this gap may be too wide, and levels may lie nearer one edge or both than is given.", "The remaining notes are on the crystal's structure and ground state.", "The gap in r²SCAN is typically 20 to 30% too narrow, by our tests."], "caution": "Some of these results are doubtful; see the notes after them.", "structure": {"cell": {"a": 3.528, "c": 12.543}, "sites": [["Sc", "4f", "1/3", "2/3", 0.1065], ["O", "4f", "1/3", "2/3", 0.5652], ["S", "2b", 0, 0, 0.25]], "relaxed_in": "r²SCAN", "starting_structure": "a measured one from the Crystallography Open Database"}, "values": {"host_band_gap_eV": 3.8, "stable_charges": [2, 1, 0], "further_charges_may_be_stable": true, "transition_levels": [{"charges": "+2/+1", "above_valence_band_eV": 1.96, "below_conduction_band_eV": 1.84}, {"charges": "+1/0", "above_valence_band_eV": 2.49, "below_conduction_band_eV": 1.31}]}, "ground_state": {"method": "r²SCAN", "program": "our DFT code", "energy_above_hull_meV_per_atom": 0, "magnetic_order": "none"}, "notes_on_the_results": {"notes": ["VASP then ran DD-RSH-CAM on three of the defect's structures and on the perfect cell, with the atoms held. Those are the states that were stable in r²SCAN or might become so, and the hybrid hasn't tested any other charge. The valence-band top is the perfect cell's highest level, moved by r²SCAN's step from its k-point to the true top, and the gap of 3.8 eV is DD-RSH-CAM's by our DFT code. DD-RSH-CAM's share of exact exchange falls from 100% at short range to 17% at long range, which is the inverse of the crystal's electronic permittivity, and is half way between at 0.3 Å.", "As the Fermi level rises through the gap, the defect's charge goes from +2 to +1, then 0. (+2/+1) lies 1.96 eV above the valence-band top and 1.84 eV below the conduction-band bottom. (+1/0) lies 2.49 eV above the valence-band top and 1.31 eV below the conduction-band bottom. No negative state was found to be stable in the gap.", "Counting from the valence-band top, the study from r²SCAN's energies, in HSE06's gap of 3.2 eV, has (+2/+1) at 1.52 eV; (+1/0) at 2.08 eV. That puts (+2/+1) 1.66 eV and (+1/0) 1.11 eV below HSE06's conduction-band bottom.", "At a charge of +2, its 4 nearest Sc (at first 2.10 to 2.15 Å away) move about 0.2 Å outwards. At a charge of +1, with one unpaired electron and 74% of the atoms' spin on three Sc, its 4 nearest Sc (at first 2.10 to 2.15 Å away) move about 0.1 Å outwards. At a charge of 0, its 4 nearest Sc (at first 2.10 to 2.15 Å away) move about 0.05 Å outwards.", "No run was made at a negative charge, since the search stops where PBEsol shows no level of the defect's own for more electrons, so such a state isn't ruled out."]}, "run_times": {"this_property": ["Our DFT code, r²SCAN DFPT permittivity and Born charges with their ground state (10 atoms, 98 k-points, further k-points of its own for the field's response): 33 s on 4 vCPUs (AMD EPYC).", "Our DFT code, RPA@r²SCAN dielectric matrix at one q-point with its ground state (10 atoms, 9 k-points, 1,214 empty bands, 150 eV screening cutoff): 13 s on 16 vCPUs (AMD EPYC).", "Our DFT code, DD-RSH-CAM single point (10 atoms, 98 k-points): 21 s on 16 vCPUs (AMD EPYC).", "Our DFT code, DD-RSH-CAM's screened stand-in single point with band energies (10 atoms, 98 k-points, bands at 1 k-point): 34 s on 16 vCPUs (AMD EPYC).", "Our DFT code, r²SCAN single point (10 atoms, 98 k-points): 7 s on 4 vCPUs (AMD EPYC).", "Our DFT code, HSE06 single point with band energies (10 atoms, 98 k-points, bands at 1 k-point): 37 s on 16 vCPUs (AMD EPYC).", "Our DFT code, r²SCAN single point with band energies (10 atoms, 192 k-points, bands at 4 k-points): 7 s on 4 vCPUs (AMD EPYC).", "Our DFT code, r²SCAN DFPT Γ-point phonons, permittivity and Born charges with their ground state (10 atoms, 98 k-points, further k-points of its own for the field's response): 21 s on 16 vCPUs (AMD EPYC).", "pydefect, finite-size charge corrections, 7 runs: 2 to 3 s each on 4 vCPUs, summing to 16 s.", "Its runs, timed or not, include those on the perfect crystal, and the semilocal search for the defect's structures."]}}